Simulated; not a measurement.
{"formula": "BaZnBe2(BO3)2F2", "space_group": "P-3", "property": "large polarons", "method": {"name": "r²SCAN, by Fröhlich's model and Feynman's solution of it, from the band masses, the Born charges and the vibrations at Γ", "program": "dft", "known_error": "In our tests on six simple semiconductors and halides, the electrons' coupling lay within 20% of the value that follows from measurements in five (listed by Devreese, arXiv:cond-mat/0004497) and was half of it in CuCl (whose measured phonon we took from memory), and holes, edges of d or f bands and compounds of Pb, Bi or Po weren't tested."}, "notes": ["Masses are in electron masses, at the polar phonons' energy from each band edge, and α is the Fröhlich coupling. The model leaves out short-range forces, which can trap a carrier whatever its α.", "The remaining notes are on the crystal's structure and ground state.", "The gap in r²SCAN is typically 20 to 30% too narrow, by our tests."], "values": {"electron_frohlich_coupling": 2.98, "electron_polaron_binding_meV": 183, "electron_polaron_mass_m_e": 1.1, "hole_frohlich_coupling": 7.7, "hole_polaron_binding_meV": null, "hole_polaron_mass_m_e": null, "mean_longitudinal_polar_phonon_meV": 59}, "structure": {"cell": {"a": 4.598, "c": 7.686}, "sites": [["Ba", "1a", 0, 0, 0], ["Zn", "1b", 0, 0, 0.5], ["Be", "2d", "1/3", "2/3", 0.2758], ["B", "2d", "1/3", "2/3", 0.6715], ["O", "6g", 0.0263, 0.375, 0.6719], ["F", "2d", "1/3", "2/3", 0.0652]], "relaxed_in": "r²SCAN", "starting_structure": "a calculated one from the Open Quantum Materials Database"}, "ground_state": {"method": "r²SCAN", "program": "dft", "energy_above_hull_meV_per_atom": 0, "magnetic_order": "none"}, "notes_on_the_results": {"notes": ["ε∞ is 2.89 and ε₀ is 8.95, and 1/ε∞ − 1/ε₀, as a mean over directions, is 0.233. The longitudinal polar modes that screen most lie between 18 and 169 meV. One mean stands for them only roughly.", "Electrons, at Γ: the conductivity mass is 0.61, and α uses ⟨√m⟩² = 0.60. Summed over the polar modes, α is 2.98, and with a mean phonon of 59 meV the length √(ħ/2mω) is 10.4 Å. The polaron is bound by 183 meV, and its mass is 1.1.", "Holes, at L: the conductivity mass is 2.8, and α uses ⟨√m⟩² = 3.7. Summed over the polar modes, α is 7.70, and with a mean phonon of 56 meV the length √(ħ/2mω) is 4.3 Å. The polaron is bound by 516 meV, and its mass is 160. With the band's anisotropy, the coupling adds to the polaron's mass, to first order, as α = 11.15 would in a round band. By direction and band, the masses run from about 1.0 to 36 or more, so one mass stands for them only roughly. The polaron's binding and mass count as no value, since so strongly coupled a carrier may well trap itself and hop, which a large polaron's model doesn't describe. Many carriers would lie further from the edge than the band was followed, so the conductivity mass and the polaron's mass are rough.", "Each band within 0.12 eV of an edge is calculated out to 0.4 Å⁻¹ from it, and interpolated smoothly between the calculated directions. The conductivity mass is from the carriers' mean squared speed in those bands, by Boltzmann's weights. Their kT is set to two fifths of the phonons' energy, so that a parabolic band's current would be carried at that energy.", "For the coupling and the range of masses, a band is taken as a parabola in each direction, which understates α and the polaron's mass where it flattens further out. Where it doesn't reach the phonons' energy, the parabola is fitted where it comes nearest to that, and is rough. In the coupling, a split-off band counts by its Boltzmann factor at 300 K, or is left out if it's over 0.04 eV away and flat in some direction. A polaron's mass is the conductivity mass times the factor that Feynman's whole solution gives for the ellipsoid that best fits its band."]}, "run_times": {"this_property": ["r²SCAN DFPT Γ-point phonons, permittivity and Born charges with their ground state (14 atoms, 75 k-points, further k-points of its own for the field's response): 19 s on 16 vCPUs (AMD EPYC).", "r²SCAN single point with band energies (14 atoms, 75 k-points, bands at 77 k-points): 14 s on 4 vCPUs (AMD EPYC).", "r²SCAN single point with band energies (14 atoms, 75 k-points, bands at 189 k-points): 8 s on 16 vCPUs (AMD EPYC).", "Together these used 8.1 vCPU-minutes."]}}